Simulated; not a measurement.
{"formula": "Sr6BiAl(BO3)6", "space_group": "R-3", "property": "pair of antisites", "of": {"defect": "Bi and Sr on each other's sites", "charge": 0}, "method": {"name": "r²SCAN supercell, relaxed in a fixed cell", "program": "dft", "known_error": "It wasn't checked against measurement; in our tests larger cells changed it by up to 0.52 eV, and may change it by more where the two atoms aren't neighbours or leave their sites."}, "notes": ["Two nearby atoms of unlike elements, from among Al, B, Bi and Sr, were exchanged in a supercell of 128 atoms that repeats every 12.2 Å, and all atoms were relaxed in the fixed cell.", "Only the neutral defect was calculated, though in a crystal with a gap a charged one may cost less.", "The values leave out spin–orbit coupling.", "The remaining notes are on the crystal's structure and ground state.", "With spin–orbit coupling a gap in r²SCAN is usually too narrow, so it needn't be nearer the real one than the gap without."], "values": {"energy_to_exchange_two_nearby_atoms_eV": 0.5}, "structure": {"cell": {"a": 12.234, "c": 9.146}, "sites": [["Sr", "18f", 0.0419, 0.472, 0.3039], ["Bi", "3a", 0, 0, 0], ["Al", "3b", 0, 0, 0.5], ["B", "18f", 0.0572, 0.1914, 0.2471], ["O", "18f", 0.0073, 0.2619, 0.1965], ["O", "18f", 0.0322, 0.866, 0.1572], ["O", "18f", 0.0386, 0.1485, 0.3896]], "relaxed_in": "r²SCAN", "starting_structure": "a calculated one from the Materials Cloud three-dimensional crystals database, as copied in the data set Massive Atomic Diversity"}, "ground_state": {"method": "r²SCAN", "program": "dft", "energy_above_hull_meV_per_atom": 0, "magnetic_order": "none"}, "notes_on_the_results": {"notes": ["The cheapest pair that stays exchanged is Bi–Sr (4.03 Å), whose exchange takes 0.50 eV.", "The mean distance to the atoms that were nearest to each site goes from 2.36 to 2.46 Å with Sr on Bi's site (6 O) and from 2.63 to 2.53 Å with Bi on Sr's site (7 O, which end at 2.30 to 2.95 Å). Those atoms are each site's nearest before the swap, and needn't be so afterwards. The only distance that shortens by 0.4 Å or more, to under 3.6 Å, is O–O, from 3.92 to 3.42 Å.", "The crystal's gap in r²SCAN is 4.77 eV, and the swap leaves 2.0 empty states in it, about 4.0 eV above the valence band, and 2.0 empty states in it, about 4.4 eV above the valence band.", "A learned potential (PET-OMat) gave DFT its first guesses, and found no other low minimum by pushing the atoms around this pair, leaving aside any in which it goes back. Also relaxed: Bi–Sr (4.57 Å), at the same energy. B–Sr (2.90 Å) doesn't count, since on relaxing one of the two atoms goes back to its own site. Further pairs were relaxed only with that potential, which puts Al–Bi (4.57 Å), Al–Sr (3.39 Å), Al–B (3.11 Å) and 3 more higher, though it can misrank them.", "The remaining notes are on the crystal's structure and ground state.", "Without spin–orbit coupling, a wide gap in r²SCAN of an oxide of Bi is typically within about 10% of the measured edge of absorption."]}, "run_times": {"this_property": ["The learned potential PET-OMat, relaxations of a supercell with an antisite pair (128 atoms, 9 defect positions): 5.1 min on 16 vCPUs (AMD EPYC).", "r²SCAN relaxation in a fixed cell, 4 runs (128 atoms, 4 k-points): from 23 s (7 steps) to 3.5 min (19 steps) on 16 vCPUs, summing to 5.8 min.", "r²SCAN single point, 9 runs: from 9 s (32 atoms, 4×4×4 k-mesh) to 1.8 min (128 atoms, 16 k-points) on 16 vCPUs, summing to 7.2 min.", "r²SCAN single point (32 atoms, 16 k-points): 16 s on 4 vCPUs (Intel Xeon).", "Together these used 4.9 vCPU-hours.", "Its runs, timed or not, include those on the perfect crystal."]}}